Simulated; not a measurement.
{"formula": "Cs2HgIn2Br6", "space_group": "P-1", "property": "relaxed structure and formation energy", "method": {"name": "r²SCAN+rVV10", "program": "our DFT code"}, "notes": ["The values with spin–orbit coupling rest on a further run, with no atom moved. All the others leave it out. In our tests on six compounds, our DFT code and VASP differed by 0.01 eV per atom on average in the coupling's effect on the formation energy.", "The hull is built from a list of measured and predicted phases of these elements, in the same method. Most of those were relaxed by a learned potential and then loosely by DFT, which in a few left the potential's cell as it was.", "A label such as Br1 counts that element's sites, in the structure's order.", "The formation energy is relative to bcc Cs, solid Hg, fcc In and solid Br₂.", "Our list of phases has no other structure of this formula, so none was compared.", "The gap of a halide in r²SCAN+rVV10 is typically 25 to 35% too narrow, by our tests."], "caution": "Some of these results are doubtful; see the notes after them.", "values": {"formation_energy_eV_per_atom": -1.228, "energy_above_hull_meV_per_atom": 79, "cohesive_energy_eV_per_atom": 2.73, "band_gap_eV": 2.64, "gap_is_direct": false, "least_direct_gap_eV": 2.71, "density_g_per_cm3": 4.8, "volume_Å3_per_atom": 36.99, "magnetic_order": "none", "formation_energy_with_spin_orbit_eV_per_atom": -1.218, "band_gap_with_spin_orbit_eV": 2.63, "least_direct_gap_with_spin_orbit_eV": 2.7, "dimensions_of_bonding": 3, "is_polar": false, "nearest_neighbours_Å": {"In–Br": 2.57, "Cs–Br": 3.62, "Hg–Br": 3.65}, "neighbours": {"Cs": "8 Br at 3.62 to 3.80 Å and 2 Hg at 3.86 and 4.27 Å", "Hg": "6 Br (2 at 3.65, 2 at 3.73 and 2 at 3.80 Å) and 4 Cs (2 at 3.86 and 2 at 4.27 Å) [2 more Br at 4.54 Å]", "In": "3 Br (1 at 2.57, 1 at 2.60 and 1 at 2.61 Å) and 1 In at 2.81 Å [InBr₃, with angles of 96, 97 and 99°]", "Br1": "1 In at 2.57 Å, 2 Cs at 3.66 and 3.80 Å and 1 Hg at 3.73 Å", "Br2": "1 In at 2.60 Å, 3 Cs (1 at 3.62, 1 at 3.69 and 1 at 3.74 Å) and 1 Hg at 3.80 Å", "Br3": "1 In at 2.61 Å, 1 Hg at 3.65 Å and 3 Cs (1 at 3.70, 1 at 3.71 and 1 at 3.79 Å)"}, "lowest_mixture_of_other_formulas": [{"formula": "Cs3In2Br9", "space_group": "P6_3/mmc", "share_of_atoms": 0.849, "formation_energy_eV_per_atom": -1.537, "structure_is_from": "Alexandria"}, {"formula": "HgIn", "space_group": "R-3m", "share_of_atoms": 0.117, "formation_energy_eV_per_atom": -0.027, "structure_is_from": "the Materials Project"}, {"formula": "Hg15In", "space_group": "P4/mmm", "share_of_atoms": 0.035, "formation_energy_eV_per_atom": -0.006, "structure_is_by_analogy": true}], "energy_above_that_mixture_meV_per_atom": 79}, "structure": {"cell": {"a": 6.686, "b": 6.565, "c": 10.079, "alpha": 77.09, "beta": 70.8, "gamma": 83.44}, "sites": [["Cs", "2i", 0.3421, 0.0925, 0.2222], ["Hg", "1a", 0, 0, 0], ["In", "2i", 0.3181, 0.5317, 0.6141], ["Br", "2i", -0.0643, 0.4153, 0.6956], ["Br", "2i", 0.2264, 0.928, 0.6141], ["Br", "2i", 0.6262, 0.582, 0.1344]], "relaxed_in": "r²SCAN+rVV10", "before_relaxation": {"source": "a calculated one from the Alexandria database", "space_group": "P-1", "cell": {"a": 7.569, "b": 7.916, "c": 10.092, "alpha": 68.73, "beta": 73.67, "gamma": 70.42}, "sites": [["Cs", "2i", 0.2843, 0.1537, 0.2326], ["Hg", "1a", 0, 0, 0], ["In", "2i", 0.3785, 0.5199, 0.6292], ["Br", "2i", 0.063, 0.4259, 0.7042], ["Br", "2i", 0.27, 0.8678, 0.6392], ["Br", "2i", 0.4526, 0.6798, 0.1474]]}}, "notes_on_the_results": {"notes": ["DFT reaches this structure both by itself and after a learned potential has taken the relaxation's first steps. No distortion of lower symmetry was looked for, except any that an order of spins or orbitals brings, so the crystal may be unstable against one.", "The crystal's relaxation moved far from the starting structure.", "Through its 6 Br, Hg shares edges with 2 In, and corners with 2 In. Through its 3 Br, In shares an edge with 1 Hg, and a corner with 1 Hg. That count leaves out Cs.", "No moments survive from a start with parallel spins.", "The band gap is indirect, from a point near k = (0.12, −0.14, 0.28) to the zone-boundary point k = (0.5, 0, 0.5). The least direct gap lies at a point near k = (0.33, 0, 0.58). Here k is in the reciprocal axes of the conventional cell."], "on_the_method": {"known_error": "On compounds with a large volume per atom in our tests, it missed measured formation enthalpies by 0.06 eV per atom and volumes by 1.7% on average. Its competing phases and elements may have used any of our builds. Put on one zero, their energies agreed within 0.13 meV per atom in nine of ten, but about one magnetic run in fifty ended in another state."}}, "run_times": {"relaxation_and_ground_state": ["The learned potential PET-MAD, first guess at the structure, which DFT may not use (11 atoms): 15 s on 4 vCPUs (Intel Xeon).", "Our DFT code, r²SCAN+rVV10 single point, 2 runs (11 atoms, 3×3×3 k-mesh, spin-polarised): 11 to 13 s each on 16 vCPUs.", "Our DFT code, r²SCAN+rVV10 single point (11 atoms, 18 k-points): 14 s on 4 vCPUs (Intel Xeon).", "Our DFT code, r²SCAN+rVV10 relaxation, 5 runs (11 atoms): from 6 s (18 k-points, 2 steps) to 29 s (120 k-points, 2 steps) on 16 vCPUs (Intel Xeon), summing to 81 s.", "Our DFT code, r²SCAN+rVV10 single point with band energies, 3 runs (11 atoms, 24 k-points): from 10 s (bands at 30 k-points) to 20 s (bands at 106 k-points) on 16 vCPUs (Intel Xeon), summing to 41 s.", "Our DFT code, r²SCAN+rVV10+SOC single point with band energies (11 atoms, 18 k-points, bands at 14 k-points): 14 s on 16 vCPUs (Intel Xeon).", "Together these used 45 vCPU-minutes."]}}